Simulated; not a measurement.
{"defect": "a vacancy of Si", "place": "4.8 Å into the Si from interface 1, the (001) interface of Si₀.₅Ge₀.₅ under Si", "stack": "Si₀.₅Ge₀.₅ on Si(001)", "series": ["the Si vacancy in a stack of Si₀.₅Ge₀.₅ on Si(001), by its depth at interface 1, the (001) interface of Si₀.₅Ge₀.₅ under Si"], "model": "The clean cell has 240 atoms and is 12.2 × 12.2 Å in the plane. It repeats 17 Å of Si₀.₅Ge₀.₅ and 16 Å of Si, with no vacuum. The cell is a coherent (001) superlattice of 17 Å of Si₀.₅Ge₀.₅ and 16 Å of Si, with Si's r²SCAN lattice constant in the plane (a = 5.444 Å). The Si₀.₅Ge₀.₅ is compressed by 1.9%. The alloy is quasi-random, with nearly its mean composition in each plane, and its band edges are those of a small cell that was chosen to match larger random ones'. It was built from the ideal lattices, and r²SCAN relaxed its atoms and, with the alloy ordered, its period.", "method": "Plane-wave PAW DFT in our DFT code, with waves that fade out about a cutoff of 510 eV and end at 561, the one k-point (¼, ¼, ¼) and 0.01 eV of Gaussian smearing. The meta-GGA r²SCAN and the screened hybrid HSE06 each relaxed all the atoms, at a fixed lattice. The learned potential PET-MAD, which knows no charge, relaxed 64 starts near this site and proposed 32 forms. Rough neutral single points, and then the relaxed states' orbitals, suggested which charges could be stable with the Fermi level between about -0.5 and 1.1 eV on HSE06's scale below. No charge past ±4 was tried, nor past ±2 in a cell that differs from the clean one only by an O atom or an added H. r²SCAN relaxed the likeliest forms, and some that were built by rule, with the charge +2, +1, 0, −1, −2, −3 or −4. In each charge that it held, it also relaxed any new form among the lowest two that another learned potential found from those forms and 32 or more distortions. That search had two rounds, whose starts and forms are counted together, repeats included. The second had more and other distortions, and handed up to twice as many forms to r²SCAN. HSE06 relaxed the lowest of them and further starts, with the charge +2, +1, 0, −1, −2 or −3. Each charge's lowest state was then solved again, in every functional, with a free spin and a search for lower electronic states. A charge counts only if it stays at the defect. Its periodic images are removed by this study's own solution of Komsa and Pasquarello's model, with a Gaussian charge and a fitted dipole between layers of calculated permittivity, lined up at the far atoms. As a check, HSE06 relaxed each state again in a cell of twice the area, without that search. A layer's band edges are calculated apart, in the same functional on a k-mesh, and lined up by the potential at its inner atoms. They are the bulk material's, and lack a thin layer's confinement, though a monolayer's are those of the lone sheet. A crystal's have r²SCAN's shift from spin–orbit coupling, which nothing else has, and a glass's lie in the tails of its bands. No energy has vibrations or temperature.", "known_errors": "Against 10 measured levels of dangling bonds at Si and SiC under SiO₂, HSE06 was 0.58 eV off on average (28% of the gap). That failed our check, as it did no better between like cases than predicting no change. On Si its +1/0 levels were on average 0.31 eV too low (28%), and its 0/−1 levels 0.13 eV too high (12%). On SiC those of a C adatom over a second-layer C, which may not be the measured centre, were 2.01 eV too high (62%). Against 46 measured levels of main-group defects in bulk crystals, placed in the middle of such stacks' channels, HSE06 gave a value for 43, and was 0.13 eV off on average (7% of the gap). That missed our marks, but beat predicting no change between like cases. Against 24 measured levels of transition metals placed likewise, HSE06 was 0.18 eV off on average (13% of the gap). That passed our check. Against 7 measured valence offsets of heterojunctions, HSE06 was 0.12 eV off on average (23% of their size). That missed our marks, but beat predicting no change between like cases. HSE06's isotropic hyperfine couplings were a median of 22% from 9 measured ones. That missed our marks, but beat predicting no change between like cases. This stack's HSE06 barrier for holes from Si₀.₅Ge₀.₅ into Si, as a mean over its interfaces, is 0.15 eV (42%) over one laboratory's measurement. A 4×4 k-mesh moved r²SCAN's formation energies of seven defects by up to 0.03 eV (about 1%) in a stack on Si that is 12 Å wide, and a Si vacancy's by 0.18 eV (about 5%) in one of 11 Å. The search for forms had one round unless the method says two, and it can miss a lower one, above all in a glass. After one round, a harder search put some charge over 0.1 eV lower in r²SCAN in 18 of 70 random defects, by 0.55 eV on average (19% of those formation energies) and up to 1.3. After two, a third round did so in 8 of 50 others, by 0.47 eV on average (23% of those formation energies) and up to 1.0. A state with fewer than two unpaired electrons had our DFT code's light search for lower electronic states, and its standard one lowered none of 180 such states. In 139 defects, VASP's r²SCAN levels on the same structures differed by 0.02 eV on average (0.8% of the first layer's HSE06 gap).", "notes": ["In r²SCAN charge +2 lies 0.10 eV lower, by its relaxation alone, once the defect has moved to a site nearby, which isn't counted here.", "In HSE06 the conduction band of Si reaches into the gap of Si₀.₅Ge₀.₅, to 0.61 eV, so a level or a Fermi level over that lies in that band.", "At a level outside the gap of Si₀.₅Ge₀.₅, one of the two charges would in time give its carrier to those bands. It stays at the defect here, since this thin cell's gap is wider or its own atoms hold it."], "conventions": "Edges, levels and orbitals count from each functional's own valence edge of Si₀.₅Ge₀.₅, where that layer comes nearest to the defect. A formation energy has the Fermi level there, and exchanges atoms with Si. A solid element has its r²SCAN structure, a dense k-mesh, and no spin unless it's Cr, Mn, Fe, Co or Ni. Atoms keep their numbers in the clean stack. The near atoms' places count from the defect's centre, with z across the layers. Each is at its periodic image nearest that, so a bond may cross the cell's edge. An IAO charge is an atom's charge in our DFT code's intrinsic atomic orbitals. A distortion includes any shift of whole layers against each other, which so small a cell can exaggerate.", "the_site_in_the_clean_stack_in_HSE06": {"atoms": [{"atom": "Si153", "bonds_angstrom": ["Si 2.356", "Si 2.357", "Si 2.357", "Si 2.359"], "bond_angles_degrees": [109.3, 109.3, 109.4, 109.4, 109.5, 110.0], "iao_charge": 0.0}], "distances_between_its_neighbours_angstrom": [3.84, 3.84, 3.85, 3.85, 3.85, 3.86]}, "band_edges_eV": {"HSE06": {"Si₀.₅Ge₀.₅": {"valence": 0.0, "conduction": 0.73}, "Si": {"valence": -0.51, "conduction": 0.61}}, "HISS": {"Si₀.₅Ge₀.₅": {"valence": 0.0, "conduction": 0.98}, "Si": {"valence": -0.55, "conduction": 0.86}}, "TASK": {"Si₀.₅Ge₀.₅": {"valence": 0.0, "conduction": 0.72}, "Si": {"valence": -0.49, "conduction": 0.51}}, "r²SCAN": {"Si₀.₅Ge₀.₅": {"valence": 0.0, "conduction": 0.42}, "Si": {"valence": -0.48, "conduction": 0.28}}, "G₀W₀ from HSE06, in the bulk crystal, on HSE06's scale, with no like correction to the defect's levels": {"known_error": "G₀W₀'s edges aren't shown to be better than the hybrids'. It has no vertex terms or vibrations, its gap of Si is 1.41 eV, or 26% over the 1.12 measured at room temperature, and a start from r²SCAN made seven crystals' gaps 6 to 15% narrower.", "Si₀.₅Ge₀.₅": {"valence": -0.55, "conduction": 0.42}, "Si": {"valence": -1.06, "conduction": 0.35}}}, "lowest held charges as the Fermi level rises through the gap of Si₀.₅Ge₀.₅": {"HSE06": ["0", "−1", "−2"], "HISS": ["0", "−1", "−2"], "TASK": ["0", "−1", "−2"], "r²SCAN": ["0", "−1", "−2"]}, "charge_transition_levels": [{"charges": "+2/+1", "eV": {"HSE06": -0.39, "HISS": -0.33, "TASK": -0.5, "r²SCAN": -0.45}, "against Si₀.₅Ge₀.₅": {"under the valence edge": ["HSE06", "HISS", "TASK", "r²SCAN"]}, "in_HSE06": {"both_charges_can_be_the_lowest": true, "from the edges of Si₀.₅Ge₀.₅, eV": {"over_valence": -0.39, "under_conduction": 1.12}, "from the edges of Si, eV": {"over_valence": 0.13, "under_conduction": 1.0}, "at the fixed atoms of charge +2": {"vertical_level_eV": -0.3, "relaxation_energy_eV": 0.08}, "eV in a cell of twice the area": -0.42}}, {"charges": "+1/0", "eV": {"HSE06": -0.34, "HISS": -0.05, "TASK": -0.42, "r²SCAN": -0.36}, "against Si₀.₅Ge₀.₅": {"under the valence edge": ["HSE06", "HISS", "TASK", "r²SCAN"]}, "in_HSE06": {"both_charges_can_be_the_lowest": true, "from the edges of Si₀.₅Ge₀.₅, eV": {"over_valence": -0.34, "under_conduction": 1.07}, "from the edges of Si, eV": {"over_valence": 0.17, "under_conduction": 0.95}, "at the fixed atoms of charge +1": {"vertical_level_eV": -0.13, "relaxation_energy_eV": 0.21}, "eV in a cell of twice the area": -0.36}}, {"charges": "0/−1", "eV": {"HSE06": 0.23, "HISS": 0.36, "TASK": 0.11, "r²SCAN": 0.04}, "against Si₀.₅Ge₀.₅": {"in the gap": ["HSE06", "HISS", "TASK", "r²SCAN"]}, "in_HSE06": {"both_charges_can_be_the_lowest": true, "from the edges of Si₀.₅Ge₀.₅, eV": {"over_valence": 0.23, "under_conduction": 0.5}, "from the edges of Si, eV": {"over_valence": 0.74, "under_conduction": 0.38}, "at the fixed atoms of charge 0": {"vertical_level_eV": 0.44, "relaxation_energy_eV": 0.21}, "at the fixed atoms of charge −1": {"vertical_level_eV": -0.05, "relaxation_energy_eV": 0.28}, "eV in a cell of twice the area": 0.18}}, {"charges": "−1/−2", "eV": {"HSE06": 0.32, "HISS": 0.62, "TASK": 0.18, "r²SCAN": 0.14}, "against Si₀.₅Ge₀.₅": {"in the gap": ["HSE06", "HISS", "TASK", "r²SCAN"]}, "in_HSE06": {"both_charges_can_be_the_lowest": true, "from the edges of Si₀.₅Ge₀.₅, eV": {"over_valence": 0.32, "under_conduction": 0.41}, "from the edges of Si, eV": {"over_valence": 0.83, "under_conduction": 0.29}, "at the fixed atoms of charge −1": {"vertical_level_eV": 0.66, "relaxation_energy_eV": 0.33}, "at the fixed atoms of charge −2": {"vertical_level_eV": 0.18, "relaxation_energy_eV": 0.14}, "eV in a cell of twice the area": 0.38}}], "U = E(q+1) + E(q−1) − 2E(q), in eV, by q": {"+1": {"HSE06": 0.05, "HISS": 0.28, "TASK": 0.08, "r²SCAN": 0.09}, "0": {"HSE06": 0.57, "HISS": 0.41, "TASK": 0.53, "r²SCAN": 0.4}, "−1": {"HSE06": 0.09, "HISS": 0.27, "TASK": 0.07, "r²SCAN": 0.11}}, "charge_states": [{"charge": "+2", "formation_energy_eV": {"HSE06": 4.95, "HISS": 5.24, "r²SCAN": 4.82}, "in_HSE06": {"net_spin_moment_mu_B": 0, "atoms": [{"atom": "Si163", "bonds_angstrom": {"Si174": 2.345, "Si159": 2.347, "Si178": 2.349}, "bond_angles_degrees": [110.2, 110.2, 110.8], "iao_charge": 0.02, "iao_charge_in_the_clean_stack": 0.0}, {"atom": "Si166", "bonds_angstrom": {"Si173": 2.348, "Si156": 2.349, "Si176": 2.35}, "bond_angles_degrees": [110.5, 110.6, 110.8], "iao_charge": 0.04, "iao_charge_in_the_clean_stack": 0.0}, {"atom": "Si146", "bonds_angstrom": {"Si136": 2.345, "Si157": 2.346, "Si134": 2.351}, "bond_angles_degrees": [110.3, 111.0, 111.2], "iao_charge": 0.04, "iao_charge_in_the_clean_stack": 0.0}, {"atom": "Si143", "bonds_angstrom": {"Si158": 2.344, "Si138": 2.346, "Si133": 2.347}, "bond_angles_degrees": [110.8, 110.8, 111.3], "iao_charge": 0.04, "iao_charge_in_the_clean_stack": 0.0}], "distances_across_the_defect_angstrom": {"Si163–Si166": 3.85, "Si163–Si146": 3.86, "Si166–Si143": 3.87, "Si166–Si146": 3.87, "Si163–Si143": 3.88, "Si146–Si143": 3.9}, "largest_move_of_a_host_atom_angstrom": {"within 5 Å": 0.05, "beyond": 0.03}, "localised_orbitals": [{"eV": -0.21, "spin": "both", "filling": 0.0, "share_on_the_near_atoms": 0.62, "largest_shares": {"Si143": 0.2, "Si146": 0.15, "Si166": 0.05, "Si163": 0.04}}, {"eV": -0.19, "spin": "both", "filling": 0.0, "share_on_the_near_atoms": 0.61, "largest_shares": {"Si166": 0.15, "Si163": 0.12, "Si146": 0.09, "Si143": 0.06}}, {"eV": -0.16, "spin": "both", "filling": 0.0, "share_on_the_near_atoms": 0.62, "largest_shares": {"Si163": 0.16, "Si166": 0.13, "Si146": 0.09, "Si143": 0.06}}], "included_correction_for_periodic_images_eV": 0.14, "near_atoms_angstrom": {"Si163": [1.82, 0.62, 1.38], "Si166": [-1.83, -0.61, 1.37], "Si146": [-0.61, 1.85, -1.36], "Si143": [0.61, -1.85, -1.36], "Si138": [2.42, -1.18, -2.69], "Si136": [-2.42, 1.18, -2.69], "Si159": [3.61, 1.22, -0.01], "Si156": [-3.62, -1.21, -0.02], "Si173": [-1.18, -2.43, 2.71], "Si178": [2.41, -1.23, 2.71], "Si176": [-2.41, 1.24, 2.7], "Si157": [-1.22, 3.63, 0.05], "Si133": [-1.24, -2.42, -2.7], "Si158": [1.22, -3.63, 0.04], "Si134": [1.23, 2.42, -2.7], "Si174": [1.18, 2.44, 2.71], "Si126": [-1.8, -0.61, -4.08]}}, "change of HSE06's formation energy in a cell of twice the area, eV": 0.07}, {"charge": "+1", "formation_energy_eV": {"HSE06": 4.56, "HISS": 4.91, "r²SCAN": 4.38}, "in_HSE06": {"net_spin_moment_mu_B": 1, "atoms": [{"atom": "Si163", "bonds_angstrom": {"Si178": 2.345, "Si174": 2.365, "Si159": 2.368}, "bond_angles_degrees": [106.8, 109.4, 109.8], "iao_charge": 0.03, "iao_charge_in_the_clean_stack": 0.0}, {"atom": "Si166", "bonds_angstrom": {"Si173": 2.349, "Si156": 2.377, "Si176": 2.382}, "bond_angles_degrees": [105.3, 108.6, 109.0], "iao_charge": 0.02, "iao_charge_in_the_clean_stack": 0.0}, {"atom": "Si146", "bonds_angstrom": {"Si157": 2.338, "Si136": 2.346, "Si134": 2.347}, "bond_angles_degrees": [108.5, 109.0, 109.8], "iao_charge": -0.09, "iao_charge_in_the_clean_stack": 0.0}, {"atom": "Si143", "bonds_angstrom": {"Si158": 2.34, "Si133": 2.375, "Si138": 2.38}, "bond_angles_degrees": [106.0, 108.6, 109.8], "iao_charge": 0.01, "iao_charge_in_the_clean_stack": 0.0}], "distances_across_the_defect_angstrom": {"Si166–Si143": 3.57, "Si163–Si166": 3.62, "Si163–Si143": 3.65, "Si166–Si146": 3.78, "Si163–Si146": 3.81, "Si146–Si143": 3.83}, "largest_move_of_a_host_atom_angstrom": {"within 5 Å": 0.16, "beyond": 0.07}, "hirshfeld_spins": {"Si146": 0.45, "Si143": 0.08}, "hyperfine_couplings_MHz": [{"atom": "Si146", "isotope": "Si-29", "isotropic": -343.8, "principal_values": [-457.6, -287.3, -286.7]}, {"atom": "Si143", "isotope": "Si-29", "isotropic": -62.4, "principal_values": [-78.7, -55.0, -53.5]}, {"atom": "Si142", "isotope": "Si-29", "isotropic": -29.2, "principal_values": [-39.0, -24.8, -23.8]}, {"atom": "Si166", "isotope": "Si-29", "isotropic": -26.6, "principal_values": [-31.0, -25.0, -24.0]}], "localised_orbitals": [{"eV": -0.05, "spin": "up", "filling": 0.0, "share_on_the_near_atoms": 0.61, "largest_shares": {"Si143": 0.18, "Si163": 0.16, "Si166": 0.07, "Si133": 0.03}}, {"eV": -0.02, "spin": "up", "filling": 0.0, "share_on_the_near_atoms": 0.63, "largest_shares": {"Si166": 0.21, "Si163": 0.14, "Si143": 0.07, "Si156": 0.04}}, {"eV": -0.01, "spin": "down", "filling": 0.0, "share_on_the_near_atoms": 0.63, "largest_shares": {"Si163": 0.24, "Si166": 0.14, "Si159": 0.04}}], "included_correction_for_periodic_images_eV": 0.03, "near_atoms_angstrom": {"Si166": [-1.68, -0.64, 1.3], "Si143": [0.58, -1.79, -1.22], "Si163": [1.75, 0.53, 1.35], "Si146": [-0.6, 1.85, -1.34], "Si138": [2.38, -1.16, -2.64], "Si176": [-2.37, 1.2, 2.65], "Si159": [3.57, 1.2, -0.01], "Si156": [-3.58, -1.19, -0.02], "Si133": [-1.22, -2.38, -2.65], "Si174": [1.17, 2.39, 2.68], "Si136": [-2.42, 1.24, -2.7], "Si173": [-1.17, -2.45, 2.71], "Si178": [2.42, -1.25, 2.72], "Si158": [1.23, -3.65, 0.04], "Si157": [-1.23, 3.66, 0.0], "Si134": [1.19, 2.46, -2.72], "Si126": [-1.8, -0.58, -4.05]}}, "change of HSE06's formation energy in a cell of twice the area, eV": 0.03}, {"charge": "0", "formation_energy_eV": {"HSE06": 4.22, "HISS": 4.87, "r²SCAN": 4.02}, "in_HSE06": {"net_spin_moment_mu_B": 0, "atoms": [{"atom": "Si163", "bonds_angstrom": {"Si159": 2.355, "Si178": 2.359, "Si174": 2.501}, "bond_angles_degrees": [99.5, 100.7, 107.3], "iao_charge": -0.02, "iao_charge_in_the_clean_stack": 0.0}, {"atom": "Si166", "bonds_angstrom": {"Si156": 2.359, "Si176": 2.359, "Si173": 2.504}, "bond_angles_degrees": [99.5, 100.5, 107.2], "iao_charge": -0.01, "iao_charge_in_the_clean_stack": 0.0}, {"atom": "Si146", "bonds_angstrom": {"Si136": 2.353, "Si157": 2.357, "Si134": 2.497}, "bond_angles_degrees": [99.0, 100.1, 107.6], "iao_charge": -0.03, "iao_charge_in_the_clean_stack": 0.0}, {"atom": "Si143", "bonds_angstrom": {"Si138": 2.354, "Si158": 2.354, "Si133": 2.492}, "bond_angles_degrees": [99.6, 100.1, 107.5], "iao_charge": -0.03, "iao_charge_in_the_clean_stack": 0.0}], "distances_across_the_defect_angstrom": {"Si166–Si146": 2.95, "Si163–Si143": 2.97, "Si163–Si166": 3.5, "Si163–Si146": 3.5, "Si166–Si143": 3.51, "Si146–Si143": 3.56}, "largest_move_of_a_host_atom_angstrom": {"within 5 Å": 0.45, "beyond": 0.17}, "localised_orbitals": [{"eV": 0.45, "spin": "both", "filling": 0.0, "share_on_the_near_atoms": 0.62, "largest_shares": {"Si163": 0.14, "Si143": 0.13, "Si166": 0.06, "Si146": 0.06}}, {"eV": 0.49, "spin": "both", "filling": 0.0, "share_on_the_near_atoms": 0.62, "largest_shares": {"Si166": 0.13, "Si146": 0.13, "Si163": 0.06, "Si143": 0.06}}], "included_correction_for_periodic_images_eV": 0.0, "near_atoms_angstrom": {"Si166": [-1.72, -0.3, 1.05], "Si163": [1.72, 0.31, 1.06], "Si146": [-0.79, 1.59, -1.02], "Si143": [0.79, -1.59, -1.03], "Si173": [-1.16, -2.25, 2.51], "Si133": [-1.09, -2.3, -2.5], "Si134": [1.08, 2.3, -2.51], "Si174": [1.16, 2.26, 2.52], "Si138": [2.45, -1.22, -2.65], "Si136": [-2.45, 1.22, -2.65], "Si159": [3.64, 1.17, -0.01], "Si156": [-3.65, -1.16, -0.01], "Si178": [2.45, -1.25, 2.67], "Si176": [-2.46, 1.26, 2.67], "Si157": [-1.28, 3.64, 0.04], "Si158": [1.28, -3.64, 0.02], "Si126": [-1.78, -0.6, -3.98]}}, "change of HSE06's formation energy in a cell of twice the area, eV": 0.01, "higher_forms_without_the_electronic_search": {"HSE06": [{"eV_higher": 0.05, "net_spin_moment_mu_B": 2}], "r²SCAN": [{"eV_higher": 0.01, "net_spin_moment_mu_B": 2}, {"eV_higher": 0.05, "net_spin_moment_mu_B": 0}]}}, {"charge": "−1", "formation_energy_eV": {"HSE06": 4.45, "HISS": 5.23, "r²SCAN": 4.06}, "in_HSE06": {"net_spin_moment_mu_B": 1, "atoms": [{"atom": "Si163", "bonds_angstrom": {"Si159": 2.429, "Si178": 2.524, "Si174": 2.528}, "bond_angles_degrees": [91.2, 95.0, 95.1], "iao_charge": 0.06, "iao_charge_in_the_clean_stack": 0.0}, {"atom": "Si166", "bonds_angstrom": {"Si176": 2.34, "Si156": 2.342, "Si173": 2.343}, "bond_angles_degrees": [108.1, 108.9, 111.1], "iao_charge": -0.05, "iao_charge_in_the_clean_stack": 0.0}, {"atom": "Si146", "bonds_angstrom": {"Si157": 2.345, "Si134": 2.377, "Si136": 2.435}, "bond_angles_degrees": [99.1, 99.9, 107.6], "iao_charge": -0.12, "iao_charge_in_the_clean_stack": 0.0}, {"atom": "Si143", "bonds_angstrom": {"Si158": 2.343, "Si138": 2.375, "Si133": 2.452}, "bond_angles_degrees": [99.7, 100.3, 107.4], "iao_charge": -0.1, "iao_charge_in_the_clean_stack": 0.0}], "distances_across_the_defect_angstrom": {"Si163–Si143": 2.81, "Si163–Si146": 2.83, "Si163–Si166": 3.38, "Si146–Si143": 3.56, "Si166–Si146": 3.67, "Si166–Si143": 3.68}, "largest_move_of_a_host_atom_angstrom": {"within 5 Å": 0.79, "beyond": 0.19}, "hirshfeld_spins": {"Si166": 0.43}, "hyperfine_couplings_MHz": [{"atom": "Si166", "isotope": "Si-29", "isotropic": -303.7, "principal_values": [-415.1, -248.4, -247.7]}, {"atom": "Si159", "isotope": "Si-29", "isotropic": -46.9, "principal_values": [-58.7, -41.1, -40.8]}, {"atom": "Si163", "isotope": "Si-29", "isotropic": -33.4, "principal_values": [-37.0, -34.2, -29.0]}, {"atom": "Si146", "isotope": "Si-29", "isotropic": -22.0, "principal_values": [-25.2, -21.0, -19.7]}], "localised_orbitals": [{"eV": -0.23, "spin": "up", "filling": 1.0, "share_on_the_near_atoms": 0.49, "largest_shares": {"Si166": 0.21, "Si159": 0.03, "Si163": 0.03}}, {"eV": -0.06, "spin": "up", "filling": 1.0, "share_on_the_near_atoms": 0.56, "largest_shares": {"Si146": 0.14, "Si143": 0.11, "Si178": 0.06, "Si174": 0.05}}, {"eV": -0.04, "spin": "down", "filling": 1.0, "share_on_the_near_atoms": 0.57, "largest_shares": {"Si146": 0.13, "Si143": 0.12, "Si178": 0.06, "Si174": 0.06}}, {"eV": 0.72, "spin": "down", "filling": 0.0, "share_on_the_near_atoms": 0.61, "largest_shares": {"Si166": 0.32}}], "included_correction_for_periodic_images_eV": 0.04, "near_atoms_angstrom": {"Si163": [1.33, 0.43, 0.78], "Si143": [0.75, -1.63, -1.03], "Si146": [-0.39, 1.75, -1.04], "Si166": [-1.83, -0.6, 1.38], "Si174": [1.12, 2.27, 2.5], "Si178": [2.27, -1.15, 2.5], "Si136": [-2.25, 1.22, -2.52], "Si133": [-1.08, -2.32, -2.52], "Si159": [3.5, 1.16, -0.05], "Si138": [2.44, -1.22, -2.65], "Si134": [1.2, 2.46, -2.67], "Si156": [-3.65, -1.2, 0.03], "Si173": [-1.23, -2.44, 2.71], "Si176": [-2.48, 1.22, 2.71], "Si157": [-1.23, 3.67, 0.0], "Si158": [1.25, -3.67, 0.0], "Si126": [-1.73, -0.58, -3.95]}}, "change of HSE06's formation energy in a cell of twice the area, eV": -0.04, "higher_forms_without_the_electronic_search": {"r²SCAN": [{"eV_higher": 0.05, "net_spin_moment_mu_B": 1, "broken_bonds_angstrom": {"Si159–Si163": 2.68, "Si163–Si178": 2.67}}]}}, {"charge": "−2", "formation_energy_eV": {"HSE06": 4.77, "HISS": 5.85, "r²SCAN": 4.2}, "in_HSE06": {"net_spin_moment_mu_B": 0, "atoms": [{"atom": "Si163", "bonds_angstrom": {"Si174": 2.623, "Si178": 2.639}, "bond_angles_degrees": [85.0], "iao_charge": 0.12, "iao_charge_in_the_clean_stack": 0.0}, {"atom": "Si166", "bonds_angstrom": {"Si176": 2.356, "Si173": 2.357, "Si156": 2.427}, "bond_angles_degrees": [99.8, 100.6, 107.8], "iao_charge": -0.11, "iao_charge_in_the_clean_stack": 0.0}, {"atom": "Si146", "bonds_angstrom": {"Si157": 2.357, "Si134": 2.362, "Si136": 2.422}, "bond_angles_degrees": [99.9, 100.7, 108.4], "iao_charge": -0.1, "iao_charge_in_the_clean_stack": 0.0}, {"atom": "Si143", "bonds_angstrom": {"Si158": 2.354, "Si138": 2.359, "Si133": 2.436}, "bond_angles_degrees": [100.8, 101.5, 107.5], "iao_charge": -0.1, "iao_charge_in_the_clean_stack": 0.0}], "distances_across_the_defect_angstrom": {"Si163–Si146": 2.64, "Si163–Si143": 2.64, "Si163–Si166": 2.67, "Si166–Si146": 3.54, "Si166–Si143": 3.55, "Si146–Si143": 3.56}, "largest_move_of_a_host_atom_angstrom": {"within 5 Å": 1.16, "beyond": 0.24}, "localised_orbitals": [{"eV": 0.16, "spin": "both", "filling": 1.0, "share_on_the_near_atoms": 0.54, "largest_shares": {"Si143": 0.11, "Si174": 0.11, "Si146": 0.06, "Si178": 0.06}}, {"eV": 0.2, "spin": "both", "filling": 1.0, "share_on_the_near_atoms": 0.54, "largest_shares": {"Si166": 0.11, "Si159": 0.11, "Si146": 0.07, "Si178": 0.07}}], "included_correction_for_periodic_images_eV": 0.17, "near_atoms_angstrom": {"Si163": [0.92, 0.32, 0.7], "Si143": [0.76, -1.62, -1.1], "Si146": [-0.37, 1.76, -1.1], "Si166": [-1.52, -0.49, 1.38], "Si174": [1.07, 2.23, 2.48], "Si178": [2.21, -1.14, 2.49], "Si159": [3.35, 1.11, 0.0], "Si136": [-2.24, 1.23, -2.54], "Si133": [-1.07, -2.33, -2.54], "Si156": [-3.47, -1.14, 0.09], "Si138": [2.47, -1.22, -2.67], "Si173": [-1.24, -2.41, 2.73], "Si158": [1.26, -3.64, 0.0], "Si157": [-1.23, 3.66, 0.01], "Si134": [1.22, 2.48, -2.69], "Si176": [-2.48, 1.19, 2.72], "Si126": [-1.72, -0.57, -3.96]}}, "change of HSE06's formation energy in a cell of twice the area, eV": 0.03, "higher_forms_without_the_electronic_search": {"r²SCAN": [{"eV_higher": 0.03, "net_spin_moment_mu_B": 0, "new_bonds_angstrom": {"Si146–Si166": 2.64}, "broken_bonds_angstrom": {"Si134–Si146": 2.67, "Si146–Si157": 2.67}}]}}], "charges_tried_and_not_held": {"HSE06": {"−3": "an electron lay in the stack's own empty states, wholly or in part"}, "r²SCAN": {"−3": "an electron lay in the stack's own empty states, wholly or in part", "−4": "an electron lay in the stack's own empty states, wholly or in part"}}, "agreement_of_the_functionals": {"formation_energies_of_one_sign": "5 of 5"}, "run_times": ["r²SCAN relaxation in our DFT code, 73 runs (239 to 240 atoms): 43 to 1,982 s each on 16 vCPUs (AMD EPYC, Intel Xeon, Intel Xeon 6975P-C).", "search of the defect's forms with the learned potential PET-MAD, 2 runs (239 atoms): 311 to 347 s each on 16 vCPUs (AMD EPYC).", "r²SCAN single point with a search for lower states in our DFT code, 6 runs (239 to 240 atoms): 144 to 2,654 s each on 16 vCPUs (AMD EPYC, Intel Xeon).", "r²SCAN rough single points on the proposed forms in our DFT code, 8 runs (239 atoms): 107 to 370 s each on 16 vCPUs (AMD EPYC, Intel Xeon).", "relaxations with a learned potential, and not DFT, 10 runs (239 atoms): 3 to 18 s each on one shared H100.", "r²SCAN relaxation in our DFT code (239 atoms): 15 s on one H100.", "HSE06 relaxation in our DFT code, 2 runs (240 to 480 atoms): 14 to 33 s each on one H200.", "HSE06 single point with a search for lower states in our DFT code (240 atoms): 37 s on one H200.", "HSE06 relaxation in our DFT code, 13 runs (239 to 479 atoms): 16 to 372 s each on one H100.", "HSE06 single point with a search for lower states in our DFT code, 11 runs (239 atoms): 41 to 155 s each on one H100.", "HISS single point with a search for lower states in our DFT code, 6 runs (239 to 240 atoms): 53 to 91 s each on one H100.", "TASK single point with a search for lower states in our DFT code, 5 runs (239 atoms): 12 to 24 s each on one H100.", "TASK single point with a search for lower states in our DFT code (240 atoms): 131 s on 16 vCPUs (AMD EPYC)."]}